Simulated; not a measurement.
{"formula": "LuTa6Cl18", "space_group": "R-3", "property": "relaxed structure and formation energy", "method": {"name": "r²SCAN+rVV10", "program": "dft", "known_error": "On compounds with a large volume per atom in our tests, it missed measured formation enthalpies by 0.06 eV per atom and volumes by 1.7% on average. Its competing phases and elements may have used any of our builds. Put on one zero, their energies agreed within 0.13 meV per atom in nine of ten, but about one magnetic run in fifty ended in another state."}, "notes": ["A learned potential took the relaxation's first steps, and DFT finished it. No distortion of lower symmetry was looked for, except any that an order of spins or orbitals brings, so the crystal may be unstable against one.", "The values with spin–orbit coupling rest on a further run, with no atom moved and the spins started along c. All the others leave it out.", "In our tests the cohesive energies of 22 transition metals missed by 0.4 eV per atom on average, and a compound carries its elements' errors in proportion.", "A label such as Cl1 counts that element's sites, in the structure's order.", "Our list of phases has no other structure of this formula, so none was compared.", "Its gap is called direct or indirect in the zone of the magnetic cell, which is twice as large as the crystal's primitive cell and folds its bands.", "r²SCAN+rVV10 can choose the wrong magnetic order, or give one to a crystal that really has none."], "caution": "Some of these results are doubtful; see the notes after them.", "values": {"formation_energy_eV_per_atom": -1.768, "energy_above_hull_meV_per_atom": 0, "cohesive_energy_eV_per_atom": 4.9, "band_gap_eV": 0.28, "gap_is_direct": false, "least_direct_gap_eV": 0.3, "density_g_per_cm3": 5.15, "volume_Å3_per_atom": 24.5, "magnetic_order": "antiferromagnetic", "kind_of_order_is_decided_in_this_method": true, "net_moment_μB_per_formula_unit": 0.0, "formation_energy_with_spin_orbit_eV_per_atom": -1.764, "band_gap_with_spin_orbit_eV": 0.27, "dimensions_of_bonding": 3, "is_polar": false, "nearest_neighbours_Å": {"Ta–Cl": 2.43, "Lu–Cl": 2.59}, "neighbours": {"Lu": "6 Cl at 2.59 Å [LuCl₆ octahedron]", "Ta": "5 Cl (1 at 2.43, 3 at 2.44 and 1 at 2.62 Å) and 4 Ta (2 at 2.90 and 2 at 2.91 Å)", "Cl1": "1 Lu at 2.59 Å and 1 Ta at 2.62 Å", "Cl2": "2 Ta at 2.43 and 2.44 Å (73° apart)", "Cl3": "2 Ta at 2.44 Å (73° apart)"}, "lowest_mixture_of_other_formulas": [{"formula": "Ta2Cl5", "space_group": "Ia-3d", "share_of_atoms": 0.84, "formation_energy_eV_per_atom": -1.591, "structure_is_from": "the Materials Project"}, {"formula": "LuCl3", "space_group": "R-3", "share_of_atoms": 0.16, "formation_energy_eV_per_atom": -2.621, "structure_is_by_analogy": true}], "energy_above_that_mixture_meV_per_atom": -12}, "structure": {"cell": {"a": 9.197, "c": 25.087}, "sites": [["Lu", "3a", 0, 0, 0], ["Ta", "18f", 0.042, 0.1995, 0.5473], ["Cl", "18f", 0.0306, 0.2442, 0.9407], ["Cl", "18f", 0.0489, 0.2344, 0.389], ["Cl", "18f", 0.0524, 0.2462, 0.1674]], "relaxed_in": "r²SCAN+rVV10", "before_relaxation": {"source": "a guess, made by putting other elements into another crystal's structure, and relaxing or resizing it with learned potentials", "space_group": "R-3", "cell": {"a": 9.391, "c": 25.157}, "sites": [["Lu", "3a", 0, 0, 0], ["Ta", "18f", 0.0454, 0.1973, 0.5472], ["Cl", "18f", 0.0194, 0.2355, 0.9409], ["Cl", "18f", 0.0524, 0.2311, 0.3893], ["Cl", "18f", 0.0523, 0.2557, 0.1678]]}}, "notes_on_the_results": {"notes": ["The hull is built from a list of measured and predicted phases of these elements, in the same method. Most of those were relaxed by a learned potential and then loosely by DFT, which in a few left the potential's cell as it was. Unlike the crystal, the competing phases and elements weren't searched for opposed orders of spins that no one atom holds, which could lower some of them.", "Through its 6 Cl, Lu shares corners with 6 Ta. Through its 5 Cl, Ta shares corners with 1 Lu and 4 Ta (Ta–Cl–Ta 73°).", "The formation energy is relative to hcp Lu (ferromagnetic in r²SCAN+rVV10, unlike the real metal; the moments lower that metal by about 25 meV per Lu atom), bcc Ta and Cl₂ molecules.", "The relaxed crystal is itself among the listed phases, one built by analogy with a form of LuNb₆Cl₁₈.", "Each spin is spread over several atoms or lies between them. The spin density's absolute value adds up to 1.15 μB per formula unit, and the moments within atomic spheres, without their signs, to 0.57. The state that counts as parallel spins has a net moment of 1.00 μB per formula unit.", "Spin–orbit coupling changes the gap by at most a third, and on average narrows the direct gaps by under a third of the least one, so the bands are taken not to be inverted by it. Its band edges weren't searched for again with spin–orbit coupling, so its gap with that may be too wide.", "In r²SCAN+rVV10, a gap as narrow as this crystal's is often half the real one, or less."]}, "run_times": {"relaxation_and_ground_state": ["The learned potential PET-MAD, first guess at the structure, which DFT may not use (25 atoms): 14 s on 4 vCPUs (AMD EPYC).", "r²SCAN+rVV10 single point, 6 runs (25 atoms): from 6 s (50 k-points, light settings) to 31 s (50 k-points, spin-polarised, light settings) on 16 vCPUs, summing to 1.7 min.", "r²SCAN+rVV10 relaxation (25 atoms, 3×3×3 k-mesh, spin-polarised, 5 steps): 21 s on 16 vCPUs (Intel Xeon).", "r²SCAN+rVV10 single point, 7 runs (spin-polarised): from 33 s (25 atoms, 2×2×2 k-mesh, light settings) to 3.4 min (50 atoms, 32 k-points) on 4 vCPUs (Intel Xeon), summing to 13 min.", "r²SCAN+rVV10 single point, 6 runs (50 atoms, spin-polarised): from 44 s (32 k-points) to 2.3 min (98 k-points) on 16 vCPUs (Intel Xeon), summing to 7.3 min.", "r²SCAN+rVV10 single point with band energies, 3 runs (50 atoms, spin-polarised): from 38 s (16 k-points, bands at 8 k-points) to 5.9 min (32 k-points, bands at 33 k-points) on 16 vCPUs (Intel Xeon), summing to 7.9 min.", "r²SCAN+rVV10+SOC single point with band energies (50 atoms, 16 k-points, bands at 8 k-points): 43 min on 16 vCPUs (Intel Xeon).", "Together these used 17 vCPU-hours."]}}